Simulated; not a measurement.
{"material": "amorphous Ta₀.₈Hf₀.₂O₂.₄ on Si", "family": "amorphous insulators on silicon, germanium and other cubic channels", "design": {"channel": "Si", "host": "Ta", "guest": "Hf", "share": 0.2, "nitrogen": 0}, "what": "one periodic stack of amorphous Ta₀.₈Hf₀.₂O₂.₄ and Si(001), with two interfaces", "formula": "Hf6Ta24O88Si88", "method": "A stack is periodic, with two abrupt interfaces on Si(001), and has no native oxide, interlayer, hydrogen or fixed charge. The insulator has just enough extra anions to take the electrons of the faces' cut bonds. The insulator was melted and quenched between the faces by the learned potential PET-MAD, with every mass set to 25 u, under restraints that keep the channel whole, its back bonds free of anions, the anions apart and the film unpolarised. Then r²SCAN relaxed it for up to about eight steps at one k-point, with the channel's inner planes held, and lined up the two sides by the potentials at their atoms. The insulator's edges are medians over 6 cells of the glass alone, which PET-MAD quenched and r²SCAN relaxed. They are from PBE0 with 1/ε∞ of exact exchange, in one snapshot of PET-MAD's zero-point and 300 K vibrations. The channel's edges are HSE06's at r²SCAN's lattice, with the valence edge raised as spin–orbit coupling raises r²SCAN's. The code is our DFT code, but for the channel's lattice and spin–orbit shift and the glass's ε∞, which are VASP's.", "check_against_measurements": {"summary": "This method failed its check, against internal photoemission from one group on 12 channels and photoemission from seven groups on silicon. Between channels, a change in the insulator's conduction edge over the channel's valence edge was 0.68 eV off (root mean square), where 0.5 was allowed and predicting no change gives 0.70. A change of insulator was 0.69 eV off for electrons, against 0.64, and 0.87 for holes, against 0.92. Without silica, both were about twice as far off as predicting no change. Against internal photoemission, the conduction edges of insulators other than silica lay 0.5 eV too low on silicon, on average, and 0.5 eV too high on germanium. Barriers for holes were 0.7 eV too high on average, and Al₂O₃'s and HfO₂'s on silicon 0.9 to 2.3 eV too high. Nine of the alloy channels weren't compared, SiGe among them. The channel's gap, which the barrier for electrons subtracts, is unchecked, as are the density, the permittivity and the bonds.", "properties": {}}, "caveats": ["The potential feels no long-range field, and it sets where the ions near the interface end up, and so the interface's dipole. Melting eight pairs again in r²SCAN moved their mean barriers by up to 0.7 eV, and the standard errors leave that out.", "A stack has a gap if r²SCAN gives it over 0.3 eV at its one k-point. The others are averaged in, and the mean is unsound if they are the majority.", "By our own rule, a cell is partly crystallised if its cations' strongest Bragg peak is over half a perfect crystal's. Glassy ones have 0.15 to 0.4 of it, and some lie between.", "The hybrid's gaps of these glasses can miss those of real films by about 2 eV either way. Silica's is 9.9 eV against a measured 8.9 (Afanas'ev and Stesmans, 2000)."], "against_photoemission": "This very pair wasn't compared. In the check's Ta₂O₅ on Si, the barrier for holes is 0.53 eV above one group's measured value. This design may miss by another amount.", "this_stack": {"electron_barrier_ev": 0.782, "hole_barrier_ev": 3.858, "r2scan_gap_at_one_k_point_ev": 1.23}, "mean_of_all_stacks": {"electron_barrier_ev": 0.669, "hole_barrier_ev": 3.971, "percent_with_a_gap": 100.0}, "partly_crystallised": false, "strongest_bragg_peak_of_the_cations": 0.338, "mean_atom_of_the_channel_faces": {"bonds_to_insulator_anions": 2.0, "bonds_to_insulator_cations": 0.0, "bonds_along_the_face": 0.0, "share_with_under_four_bonds": 0.0}, "largest_force_left_ev_angstrom": 0.119, "quench_ps": 13.8, "structure_from_learned_potential": {"lattice_angstrom": [[10.88, 0.0, 0.0], [0.0, 10.88, 0.0], [0.0, 0.0, 31.269]], "sites_fractional": [["Si", 0.9692, 0.9788, 0.4362], ["Si", 0.2701, 0.2163, 0.4402], ["Si", 0.9831, 0.4618, 0.4344], ["Si", 0.2758, 0.7723, 0.4329], ["Si", 0.4851, 0.9677, 0.4262], ["Si", 0.7583, 0.2705, 0.437], ["Si", 0.4985, 0.4989, 0.4359], ["Si", 0.7618, 0.7679, 0.4336], ["Si", 0.1411, 0.3623, 0.396], ["Si", 0.3741, 0.111, 0.3867], ["Si", 0.1209, 0.8749, 0.3943], ["Si", 0.3807, 0.6278, 0.3902], ["Si", 0.6172, 0.3693, 0.3914], ["Si", 0.8711, 0.1284, 0.3938], ["Si", 0.6279, 0.8646, 0.3858], ["Si", 0.8727, 0.6142, 0.3947], ["Si", 0.0045, 0.2492, 0.3502], ["Si", 0.2412, 0.9935, 0.3468], ["Si", 0.9977, 0.7443, 0.3503], ["Si", 0.2497, 0.498, 0.3498], ["Si", 0.4971, 0.2455, 0.3472], ["Si", 0.7508, 0.0032, 0.3478], ["Si", 0.4992, 0.7466, 0.3448], ["Si", 0.7451, 0.4978, 0.3489], ["Si", 0.125, 0.125, 0.3044], ["Si", 0.375, 0.375, 0.3044], ["Si", 0.125, 0.625, 0.3044], ["Si", 0.375, 0.875, 0.3044], ["Si", 0.625, 0.125, 0.3044], ["Si", 0.875, 0.375, 0.3044], ["Si", 0.625, 0.625, 0.3044], ["Si", 0.875, 0.875, 0.3044], ["Si", 0.0, 0.0, 0.261], ["Si", 0.25, 0.25, 0.261], ["Si", 0.0, 0.5, 0.261], ["Si", 0.25, 0.75, 0.261], ["Si", 0.5, 0.0, 0.261], ["Si", 0.75, 0.25, 0.261], ["Si", 0.5, 0.5, 0.261], ["Si", 0.75, 0.75, 0.261], ["Si", 0.125, 0.375, 0.2175], ["Si", 0.375, 0.125, 0.2175], ["Si", 0.125, 0.875, 0.2175], ["Si", 0.375, 0.625, 0.2175], ["Si", 0.625, 0.375, 0.2175], ["Si", 0.875, 0.125, 0.2175], ["Si", 0.625, 0.875, 0.2175], ["Si", 0.875, 0.625, 0.2175], ["Si", 0.0, 0.25, 0.174], ["Si", 0.25, 0.0, 0.174], ["Si", 0.0, 0.75, 0.174], ["Si", 0.25, 0.5, 0.174], ["Si", 0.5, 0.25, 0.174], ["Si", 0.75, 0.0, 0.174], ["Si", 0.5, 0.75, 0.174], ["Si", 0.75, 0.5, 0.174], ["Si", 0.125, 0.125, 0.1305], ["Si", 0.375, 0.375, 0.1305], ["Si", 0.125, 0.625, 0.1305], ["Si", 0.375, 0.875, 0.1305], ["Si", 0.625, 0.125, 0.1305], ["Si", 0.875, 0.375, 0.1305], ["Si", 0.625, 0.625, 0.1305], ["Si", 0.875, 0.875, 0.1305], ["Si", 0.996, 0.0058, 0.0848], ["Si", 0.2484, 0.2523, 0.0856], ["Si", 0.9987, 0.5, 0.091], ["Si", 0.252, 0.752, 0.0864], ["Si", 0.4949, 0.0079, 0.0875], ["Si", 0.747, 0.2555, 0.086], ["Si", 0.4995, 0.5043, 0.0843], ["Si", 0.7462, 0.7552, 0.0867], ["Si", 0.1163, 0.3814, 0.0458], ["Si", 0.3808, 0.1378, 0.0407], ["Si", 0.1302, 0.8833, 0.0436], ["Si", 0.3784, 0.6337, 0.0395], ["Si", 0.6344, 0.3893, 0.0401], ["Si", 0.868, 0.1335, 0.0402], ["Si", 0.6233, 0.8901, 0.0445], ["Si", 0.8815, 0.6267, 0.0492], ["Si", 0.9749, 0.2822, 0.9993], ["Si", 0.2777, 0.9856, 0.0004], ["Si", 0.0163, 0.7367, 0.0059], ["Si", 0.2133, 0.5316, 0.0045], ["Si", 0.5236, 0.2536, 0.9962], ["Si", 0.7164, 0.0352, 0.9967], ["Si", 0.4895, 0.7872, 0.998], ["Si", 0.7864, 0.502, 0.998], ["O", 0.4303, 0.3801, 0.8645], ["O", 0.4636, 0.5166, 0.7353], ["O", 0.2624, 0.5275, 0.5604], ["Ta", 0.0798, 0.9422, 0.7475], ["Hf", 0.4855, 0.7518, 0.8897], ["Ta", 0.1898, 0.9072, 0.856], ["O", 0.0323, 0.4975, 0.5719], ["O", 0.9637, 0.5975, 0.6987], ["Ta", 0.5856, 0.1288, 0.7511], ["O", 0.1384, 0.7391, 0.8383], ["O", 0.5167, 0.2882, 0.7625], ["O", 0.3067, 0.2571, 0.7993], ["Ta", 0.5969, 0.5895, 0.709], ["Ta", 0.8772, 0.2961, 0.862], ["O", 0.1144, 0.0229, 0.6969], ["O", 0.4701, 0.6661, 0.5239], ["O", 0.8716, 0.3651, 0.453], ["Ta", 0.3505, 0.9993, 0.5813], ["O", 0.7335, 0.1966, 0.7102], ["O", 0.0693, 0.9766, 0.8919], ["O", 0.0389, 0.2127, 0.9586], ["O", 0.8381, 0.4669, 0.871], ["O", 0.7688, 0.1698, 0.8727], ["O", 0.9565, 0.3054, 0.7179], ["Ta", 0.3282, 0.5908, 0.5109], ["O", 0.24, 0.0505, 0.5382], ["O", 0.5321, 0.3656, 0.6409], ["Hf", 0.7671, 0.7802, 0.9413], ["Hf", 0.8715, 0.1989, 0.7571], ["Ta", 0.4145, 0.2581, 0.6561], ["O", 0.5207, 0.027, 0.792], ["O", 0.8707, 0.8681, 0.4369], ["O", 0.118, 0.638, 0.9875], ["O", 0.2232, 0.0465, 0.9568], ["O", 0.6065, 0.5346, 0.4696], ["O", 0.7614, 0.9215, 0.8097], ["Ta", 0.674, 0.3523, 0.5908], ["Ta", 0.0838, 0.7016, 0.6806], ["Ta", 0.3645, 0.2198, 0.8557], ["O", 0.8231, 0.56, 0.519], ["O", 0.8495, 0.747, 0.8851], ["O", 0.4331, 0.5921, 0.9223], ["Ta", 0.7681, 0.8378, 0.7603], ["O", 0.6831, 0.1784, 0.6188], ["Hf", 0.6475, 0.0385, 0.8454], ["O", 0.4735, 0.3322, 0.9551], ["O", 0.2802, 0.3405, 0.6227], ["O", 0.6817, 0.2309, 0.4792], ["O", 0.1621, 0.1473, 0.4654], ["O", 0.8751, 0.0415, 0.6568], ["O", 0.3249, 0.8531, 0.886], ["O", 0.4843, 0.0392, 0.5413], ["O", 0.1891, 0.9414, 0.7945], ["O", 0.1977, 0.6072, 0.6482], ["O", 0.5108, 0.1366, 0.6912], ["O", 0.3774, 0.8815, 0.9847], ["O", 0.5057, 0.1382, 0.8677], ["Ta", 0.1679, 0.4663, 0.613], ["O", 0.8982, 0.3169, 0.8048], ["O", 0.7028, 0.7517, 0.4804], ["O", 0.9299, 0.7889, 0.9685], ["O", 0.3804, 0.8738, 0.446], ["O", 0.6258, 0.637, 0.8658], ["O", 0.6042, 0.8875, 0.8778], ["O", 0.0437, 0.4048, 0.6459], ["Ta", 0.5271, 0.1705, 0.5044], ["O", 0.7302, 0.4927, 0.715], ["O", 0.6752, 0.7512, 0.5677], ["Ta", 0.662, 0.6209, 0.5205], ["O", 0.0196, 0.063, 0.5773], ["O", 0.4274, 0.8381, 0.5928], ["O", 0.2188, 0.9513, 0.6169], ["O", 0.3994, 0.6736, 0.8357], ["O", 0.3785, 0.4744, 0.47], ["Ta", 0.942, 0.4298, 0.5287], ["O", 0.0296, 0.2378, 0.8765], ["O", 0.714, 0.1581, 0.7913], ["O", 0.2671, 0.2613, 0.9072], ["O", 0.2563, 0.5017, 0.7826], ["O", 0.0112, 0.8118, 0.6432], ["Ta", 0.2489, 0.6038, 0.8324], ["O", 0.6338, 0.7324, 0.7373], ["O", 0.3189, 0.3146, 0.7061], ["O", 0.6181, 0.1425, 0.9815], ["O", 0.5584, 0.0385, 0.4627], ["O", 0.3972, 0.1285, 0.6161], ["O", 0.5666, 0.6514, 0.6521], ["O", 0.9292, 0.8444, 0.7376], ["O", 0.7551, 0.96, 0.9546], ["Ta", 0.7849, 0.6261, 0.8511], ["O", 0.2351, 0.706, 0.4788], ["O", 0.803, 0.6781, 0.7946], ["O", 0.0394, 0.4992, 0.481], ["O", 0.9779, 0.0618, 0.7719], ["O", 0.0384, 0.2757, 0.5262], ["Hf", 0.8907, 0.4326, 0.6824], ["O", 0.2475, 0.0816, 0.8615], ["O", 0.1593, 0.782, 0.7249], ["Ta", 0.5778, 0.786, 0.6133], ["Ta", 0.3687, 0.4382, 0.9201], ["O", 0.9815, 0.011, 0.4875], ["O", 0.5519, 0.2748, 0.5512], ["Ta", 0.365, 0.3752, 0.7587], ["O", 0.7526, 0.5993, 0.9607], ["O", 0.2297, 0.5069, 0.8789], ["O", 0.3878, 0.2337, 0.4749], ["O", 0.6411, 0.9199, 0.6408], ["O", 0.2468, 0.45, 0.9632], ["O", 0.8086, 0.3352, 0.5525], ["O", 0.5677, 0.7694, 0.953], ["Hf", 0.0475, 0.9903, 0.6357], ["Ta", 0.0808, 0.1103, 0.5227], ["O", 0.6936, 0.9726, 0.7261], ["Ta", 0.1363, 0.1367, 0.9149], ["Ta", 0.7127, 0.0769, 0.6643], ["O", 0.8786, 0.3888, 0.9807], ["O", 0.7801, 0.4152, 0.6334], ["O", 0.6228, 0.5051, 0.566]]}, "structure_after_r2scan": {"lattice_angstrom": [[10.88, 0.0, 0.0], [0.0, 10.88, 0.0], [0.0, 0.0, 31.269]], "sites_fractional": [["Si", 0.968, 0.9755, 0.4361], ["Si", 0.273, 0.2168, 0.4387], ["Si", 0.9867, 0.4621, 0.4339], ["Si", 0.2791, 0.7752, 0.4334], ["Si", 0.4882, 0.9665, 0.4255], ["Si", 0.7619, 0.2711, 0.4365], ["Si", 0.4979, 0.4962, 0.4347], ["Si", 0.7642, 0.7646, 0.4324], ["Si", 0.144, 0.3624, 0.3961], ["Si", 0.3771, 0.1098, 0.3863], ["Si", 0.1222, 0.8746, 0.3949], ["Si", 0.383, 0.6304, 0.3905], ["Si", 0.619, 0.368, 0.3911], ["Si", 0.8728, 0.1272, 0.3942], ["Si", 0.6309, 0.8637, 0.3858], ["Si", 0.875, 0.6124, 0.3944], ["Si", 0.0052, 0.249, 0.3501], ["Si", 0.2417, 0.9933, 0.3467], ["Si", 0.9985, 0.745, 0.3501], ["Si", 0.2513, 0.4992, 0.3497], ["Si", 0.4977, 0.2454, 0.3466], ["Si", 0.7519, 0.0034, 0.3476], ["Si", 0.5007, 0.7481, 0.3446], ["Si", 0.7457, 0.4981, 0.3485], ["Si", 0.125, 0.125, 0.3044], ["Si", 0.375, 0.375, 0.3044], ["Si", 0.125, 0.625, 0.3044], ["Si", 0.375, 0.875, 0.3044], ["Si", 0.625, 0.125, 0.3044], ["Si", 0.875, 0.375, 0.3044], ["Si", 0.625, 0.625, 0.3044], ["Si", 0.875, 0.875, 0.3044], ["Si", 0.0, 0.0, 0.261], ["Si", 0.25, 0.25, 0.261], ["Si", 0.0, 0.5, 0.261], ["Si", 0.25, 0.75, 0.261], ["Si", 0.5, 0.0, 0.261], ["Si", 0.75, 0.25, 0.261], ["Si", 0.5, 0.5, 0.261], ["Si", 0.75, 0.75, 0.261], ["Si", 0.125, 0.375, 0.2175], ["Si", 0.375, 0.125, 0.2175], ["Si", 0.125, 0.875, 0.2175], ["Si", 0.375, 0.625, 0.2175], ["Si", 0.625, 0.375, 0.2175], ["Si", 0.875, 0.125, 0.2175], ["Si", 0.625, 0.875, 0.2175], ["Si", 0.875, 0.625, 0.2175], ["Si", 0.0, 0.25, 0.174], ["Si", 0.25, 0.0, 0.174], ["Si", 0.0, 0.75, 0.174], ["Si", 0.25, 0.5, 0.174], ["Si", 0.5, 0.25, 0.174], ["Si", 0.75, 0.0, 0.174], ["Si", 0.5, 0.75, 0.174], ["Si", 0.75, 0.5, 0.174], ["Si", 0.125, 0.125, 0.1305], ["Si", 0.375, 0.375, 0.1305], ["Si", 0.125, 0.625, 0.1305], ["Si", 0.375, 0.875, 0.1305], ["Si", 0.625, 0.125, 0.1305], ["Si", 0.875, 0.375, 0.1305], ["Si", 0.625, 0.625, 0.1305], ["Si", 0.875, 0.875, 0.1305], ["Si", 0.9961, 0.0049, 0.0854], ["Si", 0.2489, 0.2511, 0.0862], ["Si", 0.9997, 0.4986, 0.0914], ["Si", 0.2518, 0.7511, 0.0864], ["Si", 0.4952, 0.0063, 0.0876], ["Si", 0.7466, 0.2543, 0.0864], ["Si", 0.4991, 0.5035, 0.0848], ["Si", 0.7469, 0.7539, 0.0873], ["Si", 0.1171, 0.3784, 0.0464], ["Si", 0.3788, 0.1354, 0.0412], ["Si", 0.1278, 0.8816, 0.0439], ["Si", 0.3767, 0.6297, 0.0394], ["Si", 0.6321, 0.387, 0.0409], ["Si", 0.8663, 0.1295, 0.0411], ["Si", 0.6228, 0.8854, 0.0448], ["Si", 0.8806, 0.6246, 0.0502], ["Si", 0.9731, 0.2792, 0.0018], ["Si", 0.2764, 0.9829, 0.0017], ["Si", 0.0151, 0.7333, 0.0072], ["Si", 0.2114, 0.5281, 0.0047], ["Si", 0.5219, 0.2494, 0.998], ["Si", 0.714, 0.0313, 0.998], ["Si", 0.4865, 0.7836, 0.9991], ["Si", 0.7851, 0.4976, 0.0004], ["O", 0.4263, 0.3644, 0.8657], ["O", 0.464, 0.5033, 0.733], ["O", 0.2567, 0.5182, 0.5573], ["Ta", 0.0747, 0.9361, 0.7454], ["Hf", 0.4771, 0.7457, 0.8906], ["Ta", 0.1789, 0.8984, 0.8562], ["O", 0.0258, 0.4936, 0.5728], ["O", 0.9614, 0.6018, 0.6916], ["Ta", 0.5809, 0.1158, 0.7485], ["O", 0.1312, 0.7293, 0.8391], ["O", 0.5099, 0.2757, 0.762], ["O", 0.2943, 0.2525, 0.7972], ["Ta", 0.5949, 0.5812, 0.7065], ["Ta", 0.8581, 0.2868, 0.8646], ["O", 0.1134, 0.0215, 0.696], ["O", 0.4691, 0.653, 0.5242], ["O", 0.8757, 0.3655, 0.4537], ["Ta", 0.3542, 0.9935, 0.5786], ["O", 0.7327, 0.1864, 0.709], ["O", 0.0636, 0.9625, 0.8952], ["O", 0.0378, 0.2056, 0.9619], ["O", 0.8222, 0.4587, 0.8721], ["O", 0.7432, 0.1645, 0.8725], ["O", 0.9508, 0.3131, 0.7216], ["Ta", 0.3248, 0.5852, 0.5086], ["O", 0.2408, 0.041, 0.5365], ["O", 0.5364, 0.3603, 0.6403], ["Hf", 0.7645, 0.7736, 0.9435], ["Hf", 0.8653, 0.1959, 0.7568], ["Ta", 0.417, 0.2521, 0.6532], ["O", 0.5126, 0.013, 0.7882], ["O", 0.873, 0.8627, 0.4405], ["O", 0.1166, 0.6353, 0.9884], ["O", 0.2208, 0.0412, 0.9575], ["O", 0.6045, 0.5231, 0.4703], ["O", 0.7506, 0.9124, 0.8092], ["Ta", 0.6778, 0.3459, 0.5885], ["Ta", 0.0864, 0.7005, 0.6741], ["Ta", 0.3476, 0.2124, 0.8536], ["O", 0.8232, 0.5558, 0.5185], ["O", 0.8388, 0.7372, 0.8862], ["O", 0.4254, 0.583, 0.9223], ["Ta", 0.7616, 0.8277, 0.7601], ["O", 0.687, 0.1707, 0.6173], ["Hf", 0.6329, 0.0298, 0.8436], ["O", 0.4674, 0.3258, 0.9566], ["O", 0.2854, 0.3357, 0.6199], ["O", 0.6849, 0.2312, 0.4787], ["O", 0.1663, 0.1472, 0.4648], ["O", 0.8769, 0.0345, 0.6561], ["O", 0.3178, 0.8502, 0.8851], ["O", 0.4881, 0.036, 0.5401], ["O", 0.1769, 0.9313, 0.7939], ["O", 0.2026, 0.6015, 0.6442], ["O", 0.5115, 0.1285, 0.6887], ["O", 0.376, 0.8794, 0.9856], ["O", 0.4824, 0.119, 0.8633], ["Ta", 0.1695, 0.4589, 0.6104], ["O", 0.8859, 0.3034, 0.8078], ["O", 0.6991, 0.744, 0.4785], ["O", 0.9271, 0.7839, 0.9697], ["O", 0.3827, 0.8769, 0.4471], ["O", 0.6141, 0.6318, 0.8652], ["O", 0.5936, 0.8815, 0.8771], ["O", 0.0524, 0.3947, 0.6464], ["Ta", 0.5308, 0.1678, 0.5024], ["O", 0.7329, 0.4912, 0.7122], ["O", 0.6757, 0.7457, 0.5657], ["Ta", 0.6612, 0.6159, 0.519], ["O", 0.0269, 0.069, 0.5769], ["O", 0.4257, 0.8316, 0.5911], ["O", 0.2241, 0.9542, 0.6172], ["O", 0.391, 0.667, 0.8359], ["O", 0.3752, 0.4706, 0.4675], ["Ta", 0.9441, 0.4276, 0.5269], ["O", 0.006, 0.222, 0.8812], ["O", 0.706, 0.1466, 0.7898], ["O", 0.2554, 0.2533, 0.9067], ["O", 0.2561, 0.4943, 0.7805], ["O", 0.0159, 0.8129, 0.6374], ["Ta", 0.2427, 0.5951, 0.8307], ["O", 0.6286, 0.7229, 0.7362], ["O", 0.3171, 0.3017, 0.7035], ["O", 0.6174, 0.1401, 0.9827], ["O", 0.5644, 0.0362, 0.4622], ["O", 0.4028, 0.1239, 0.6132], ["O", 0.5666, 0.6475, 0.6504], ["O", 0.9238, 0.8378, 0.7389], ["O", 0.7507, 0.9541, 0.9558], ["Ta", 0.7737, 0.6184, 0.8516], ["O", 0.2374, 0.7109, 0.4798], ["O", 0.7957, 0.6714, 0.7952], ["O", 0.043, 0.5012, 0.4807], ["O", 0.9726, 0.0585, 0.7689], ["O", 0.0455, 0.2774, 0.5259], ["Hf", 0.8954, 0.4309, 0.6803], ["O", 0.2262, 0.0773, 0.8601], ["O", 0.1535, 0.7781, 0.7205], ["Ta", 0.5773, 0.78, 0.6109], ["Ta", 0.363, 0.4281, 0.9206], ["O", 0.9823, 0.0121, 0.4874], ["O", 0.5544, 0.269, 0.5509], ["Ta", 0.3617, 0.3655, 0.7559], ["O", 0.7471, 0.5943, 0.9631], ["O", 0.2274, 0.4964, 0.8768], ["O", 0.3899, 0.2317, 0.4746], ["O", 0.6417, 0.9129, 0.6389], ["O", 0.2394, 0.4459, 0.9625], ["O", 0.811, 0.3292, 0.5503], ["O", 0.5607, 0.7633, 0.9531], ["Hf", 0.052, 0.9922, 0.6336], ["Ta", 0.0851, 0.1107, 0.5207], ["O", 0.6894, 0.9629, 0.7251], ["Ta", 0.1268, 0.1273, 0.9165], ["Ta", 0.7138, 0.0682, 0.6621], ["O", 0.8777, 0.3855, 0.9825], ["O", 0.7859, 0.3998, 0.6327], ["O", 0.6298, 0.501, 0.5668]]}, "definitions": "The barrier for holes is the channel's valence edge less the insulator's, and that for electrons is the insulator's conduction edge less the channel's. By our own rule, the glass's valence edge passes over one filled level for every 20 anions, which in oxides usually puts it 0.2 to 0.7 eV under the highest, and with nitrogen can put it further. Its conduction edge passes over up to as many empty levels that are spread over fewer than ten atoms.", "run_times": ["r²SCAN and HSE06 on the channel's crystal in our DFT code (8 atoms): 26 s on 16 vCPUs (Intel Xeon).", "melt, quench and vibrations of the glass with PET-MAD, 6 runs (102 atoms): 1,448 to 2,273 s each on 4 vCPUs (AMD EPYC).", "r²SCAN relaxation of the glass in our DFT code, 6 runs (102 atoms): 154 to 651 s each on 16 vCPUs (AMD EPYC, Intel Xeon).", "levels of the glass in our DFT code, once with HSE06 and twice with dielectric-dependent PBE0, 6 runs (102 atoms): 283 to 591 s each on 16 vCPUs (AMD EPYC, Intel Xeon).", "melt and quench of the insulator on the channel with PET-MAD, 10 runs (206 atoms): 830 to 1,668 s each on 16 vCPUs (AMD EPYC, Intel Xeon).", "r²SCAN relaxation of the stack in our DFT code, 10 runs (206 atoms): 99 to 617 s each on 16 vCPUs (AMD EPYC, Intel Xeon)."]}